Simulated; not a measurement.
{"formula": "ScHfV2O6", "space_group": "P1", "property": "altermagnetism and spin splitting", "method": {"name": "r²SCAN+U (U = 1 eV on V)", "program": "dft", "known_error": "Its classing of a given order agreed with a second analysis for all 137 antiferromagnets in our tests, so it is as sure as the calculated order and structure."}, "notes": ["These values belong to the calculated collinear order, which may well not be the real one, and another order would have others.", "The values leave out spin–orbit coupling.", "The remaining notes are on the crystal's structure and ground state.", "In our tests on oxides, the gap in r²SCAN with a U missed measured ones by 0.5 eV on average, and was about as often too wide as too narrow.", "r²SCAN+U can choose the wrong magnetic order, or give one to a crystal that really has none.", "With a U, an order of the d orbitals can distort a crystal far more than it really does."], "caution": "The crystal's structure or ground state is in some doubt; see the notes after the results.", "values": {"is_altermagnet": false, "largest_spin_moment_within_a_sphere_μB": 2.09}, "structure": {"cell": {"a": 5.227, "b": 5.241, "c": 5.587, "alpha": 117.38, "beta": 90.04, "gamma": 119.63}, "sites": [["Sc", "1a", 0, 0, 0], ["Hf", "1a", 0.5024, 0.9967, 0.4991], ["V", "1a", 0.2998, 0.5909, 0.8895], ["V", "1a", 0.7986, 0.5872, 0.3863], ["O", "1a", 0.1001, 0.7773, 0.1758], ["O", "1a", 0.1998, 0.7716, 0.6842], ["O", "1a", 0.3936, 0.4885, 0.1779], ["O", "1a", 0.5789, 0.4778, 0.6863], ["O", "1a", 0.6911, 0.0812, 0.1833], ["O", "1a", 0.8993, 0.0932, 0.6825]], "relaxed_in": "r²SCAN+U (U = 1 eV on V)", "starting_structure": "a calculated one from the Alexandria database"}, "ground_state": {"method": "r²SCAN+U", "program": "dft", "energy_above_hull_meV_per_atom": 36, "magnetic_order": "antiferromagnetic"}, "notes_on_the_results": {"notes": ["In the calculated order, spins are opposed in half of the V1–V2 pairs at 3.83 Å and in all at 3.87 Å. An element's sites are numbered as they come in the structure. The real crystal's pattern can be another.", "It isn't an altermagnet, since a translation takes one spin's atoms to the other's, which makes the two spins' bands the same at every k-point. None of the orders that were searched is one.", "The remaining notes are on the crystal's structure and ground state.", "The crystal's relaxation began in space group R3 with 10 atoms in the primitive cell, and didn't keep that symmetry.", "Against the structure on which the magnetic orders were first compared, the lowest one's relaxation strains the crystal by up to 1.0%."]}}